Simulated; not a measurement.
{"formula": "Mg14ZrBi", "space_group": "P-6m2", "property": "optical response and colour of a metal", "method": {"name": "r²SCAN", "program": "dft", "known_error": "In our tests on 21 metals, its reflectance near 633 nm missed the measured one by 4 percentage points in the median, but by 19 to 28 in copper, TiN and AuAl₂, and in an earlier test by 38 in VN."}, "notes": ["The spectrum is that of independent particles, without local fields or spin–orbit coupling. The free electrons' damping isn't calculated, but taken as 0.1 eV. The transitions between bands are smeared by 0.1 eV, and their lifetimes, which would smooth peaks and dips, are left out.", "A reflectance is a flat surface's at normal incidence, and the colour is that of its mirror reflection in daylight. They and ε are means over polarisations. The film is free-standing and has that mean ε, and the sunlight is AM1.5G. The sphere is far smaller than the wavelength, and a value for a range is a mean over photon energy.", "The lowest plasmon is taken as the first energy at which ε₁ rises through zero with an ε₂ under 2, or under 5 if that zero is sharp. The strongest peak of energy loss can lie far higher. Over 8 eV ε₁ often grazes zero, so the plasmon can be many eV wide, and another zero could have counted. Its energy hasn't been tested against measurement."], "values": {"unscreened_plasma_energy_of_free_electrons_eV": 3.62, "least_unscreened_plasma_energy_over_polarisations_eV": 2.87, "polarisation_of_plasmon_and_onset": "across c", "lowest_plasmon_eV": 11.57, "interband_onset_eV": null, "reflectance_percent": {"450 nm": 76, "550 nm": 74, "633 nm": 73, "650 nm": 73}, "permittivity_at_633_nm": {"ε1": -19, "ε2": 25}, "interband_ε2": {"0.5 eV": 97, "0.75 eV": 92, "1 eV": 59, "1.25 eV": 50, "1.5 eV": 40, "2 eV": 24, "3 eV": 8.7, "5 eV": 1.7}, "plasmonic_quality_−ε1/ε2_at_633_nm": 0.76, "colour_CIELAB": {"L*": 89, "a*": 0, "b*": -2, "C*": 2}, "sunlight_absorbed_by_an_opaque_piece_percent": 25, "daylight_through_a_10_nm_film_percent": 16, "width_of_hyperbolic_range_eV": 0.0, "absorption_of_a_small_sphere_in_water_um2_per_um3": {"400 to 700 nm": 10, "700 to 1350 nm": 2.8}, "mean_interband_ε2_from_800_to_2500_nm": 67}, "structure": {"cell": {"a": 6.407, "c": 10.3}, "sites": [["Mg", "2g", 0, 0, 0.2421], ["Mg", "3j", 0.8298, 0.1702, 0], ["Mg", "3k", 0.835, 0.165, 0.5], ["Mg", "6n", 0.4973, 0.5027, 0.2458], ["Zr", "1c", "1/3", "2/3", 0], ["Bi", "1d", "1/3", "2/3", 0.5]], "relaxed_in": "r²SCAN", "starting_structure": "a calculated one from the Alexandria database"}, "ground_state": {"method": "r²SCAN", "program": "dft", "energy_above_hull_meV_per_atom": 75, "magnetic_order": "none"}, "notes_on_the_results": {"notes": ["The free electrons' plasma energy is 3.62 eV (3.9 across c and 2.9 along c). The plasmon is given for light polarised across c, where the crystal conducts best. With the transitions between bands, the lowest plasmon lies at 11.57 eV, where that polarisation's ε₁ rises through zero and ε₂, with the free electrons' part, is 0.16.", "For light polarised across c, the ε₂ of the transitions between bands is already over 1 at 0.3 eV, the lowest energy that is looked at, so no onset is given. A clear window, in which it stays under 1 just above the plasmon, is looked for only where the plasmon lies under 5 eV.", "At 633 nm, depending on the polarisation, it reflects 72% across c and 76% along c, a contrast of 4 points.", "The absorption of a small sphere of it in water has no strong, clear peak between 0.5 and 5 eV, but rises to 197 μm² per μm³ by 5 eV. The sphere's plasmon needs ε₁ near −3.5 and a small ε₂.", "From 0.56 eV to 0.76 eV, ε₁ is negative for one polarisation and positive for another, and that is the widest of several such stretches. But to count as hyperbolic it has to be larger in size than ε₂ in both, and no such range is 0.05 eV wide. Within that stretch it comes nearest at 0.64 eV, where ε is −17 + 108i across c and 3.6 + 88i along c."]}, "run_times": {"this_property": ["r²SCAN single point with independent-particle optics (16 atoms, 245 k-points, 196 bands, k·p interpolation between the k-points): 3.6 min on 4 vCPUs (Intel Xeon)."]}}